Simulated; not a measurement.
{"formula": "Sr2Ga2O5", "space_group": "Pbca", "property": "effective masses", "method": {"name": "r²SCAN without spin–orbit coupling or phonons, as the bare bands' conductivity masses, averaged over each edge's carriers at 300 K", "program": "The DFT code and BoltzTraP2 26.3.1", "known_error": "We have no test on bands as narrow as its holes', whose masses depend strongly on the functional, and whose real carriers often hop as small polarons, while in our tests the electrons' masses of 12 semiconductors were 8% off HSE06's."}, "notes": ["A carrier's mass is the harmonic mean over directions.", "The distance to the next band is the least at one k-point, among the states within 0.1 eV of the edge.", "The remaining notes are on the crystal's structure and ground state.", "The measured crystal that matches it was made under high pressure, and may be only metastable at normal pressure.", "The gap in r²SCAN is typically 20 to 30% too narrow, by our tests."], "values": {"electron_mass_mₑ": 0.38, "electron_masses_by_direction_mₑ": {"along a": 0.37, "along c": 0.37, "along b": 0.38}, "electron_density_of_states_mass_mₑ": 0.37, "effective_density_of_conduction_states_at_300_K_per_cm3": 5.6e+18, "conduction_bottom_at": "Γ", "distance_to_the_next_conduction_band_eV": 1.32, "hole_mass_mₑ": 5.9, "hole_masses_by_direction_mₑ": {"along a": 2.5, "along c": 14, "along b": 27}, "hole_density_of_states_mass_mₑ": 8.2, "effective_density_of_valence_states_at_300_K_per_cm3": 5.9e+20, "valence_top_at": "Γ", "distance_to_the_next_valence_band_eV": 0.0}, "structure": {"cell": {"a": 9.647, "b": 10.71, "c": 9.982}, "sites": [["Sr", "8c", 0.0061, 0.2489, 0.0056], ["Sr", "8c", 0.2487, 0.2275, 0.2458], ["Ga", "8c", 0.0378, 0.0303, 0.7361], ["Ga", "8c", 0.2329, 0.5046, 0.9659], ["O", "8c", 0.0106, 0.6925, 0.7334], ["O", "8c", 0.0903, 0.0617, 0.3588], ["O", "8c", 0.1086, 0.5606, 0.3808], ["O", "8c", 0.1927, 0.068, 0.628], ["O", "8c", 0.2434, 0.6742, 0.9869]], "relaxed_in": "r²SCAN", "starting_structure": "a measured one from the Crystallography Open Database"}, "ground_state": {"method": "r²SCAN", "program": "dft", "energy_above_hull_meV_per_atom": 0, "magnetic_order": "none"}, "run_times": {"this_property": ["r²SCAN single point with band energies, 6 runs (72 atoms, 3×3×3 k-mesh): from 37 s (bands at 16 k-points) to 5.8 min (bands at 320 k-points) on 16 vCPUs (AMD EPYC), summing to 18 min.", "BoltzTraP2, band interpolation and Boltzmann transport (72 atoms, 25 bands, 294 irreducible k-points): 8 s on 4 vCPUs (AMD EPYC).", "Together these used 4.9 vCPU-hours."]}}